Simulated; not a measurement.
{"formula": "Na2Cu(SO4)2·2H2O", "space_group": "P2_1/c", "property": "a calculation that gave no result", "of": {"calculation": "Bader's analysis"}, "method": {"name": "Bader's analysis, for the crystal as relaxed in r²SCAN+U (U = 3 eV on Cu)", "program": "dft"}, "notes": ["The remaining notes are on the crystal's structure and ground state.", "In our tests on ten oxides and oxychlorides of divalent Cu, the gap in r²SCAN with a U missed measured ones by 0.4 eV on average, and was from 1.0 too narrow to 0.4 too wide.", "r²SCAN+U can choose the wrong magnetic order, or give one to a crystal that really has none."], "caution": "The crystal's structure or ground state is in some doubt; see the notes after the results.", "structure": {"cell": {"a": 5.76, "b": 12.604, "c": 5.529, "beta": 108.72}, "sites": [["Na", "4e", 0.4286, 0.1238, 0.7886], ["Cu", "2a", 0, 0, 0], ["H", "4e", 0.0697, 0.2006, 0.0165], ["H", "4e", 0.2942, 0.1453, 0.2162], ["S", "4e", 0.2394, 0.6182, 0.0452], ["O", "4e", 0.0023, 0.6724, 0.9861], ["O", "4e", 0.17, 0.1352, 0.0473], ["O", "4e", 0.2352, 0.5419, 0.8337], ["O", "4e", 0.295, 0.5579, 0.2863], ["O", "4e", 0.4409, 0.6939, 0.0605]], "relaxed_in": "r²SCAN+U (U = 3 eV on Cu)", "starting_structure": "a measured one from the Crystallography Open Database"}, "ground_state": {"method": "r²SCAN+U", "program": "dft", "energy_above_hull_meV_per_atom": 0, "magnetic_order": "ferromagnetic", "kind_of_order_is_decided_in_this_method": false}, "notes_on_the_results": {"notes": ["The DFT code has no result, since this run didn't finish.", "The remaining notes are on the crystal's structure and ground state.", "The magnetic order is undecided, since the lowest states are too close to rank with confidence."]}, "run_times": {"this_calculation": ["r²SCAN+U single point with Bader charges, stopped by an error, 3 runs (38 atoms, 96 k-points, spin-polarised): 2.0 to 3.1 min each on 16 vCPUs (AMD EPYC), summing to 7.4 min."]}}